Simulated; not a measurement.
{"formula": "V", "space_group": "Im-3m", "property": "optical response and colour of a metal", "method": {"name": "r²SCAN", "program": "dft", "known_error": "In our tests on 21 metals, its reflectance near 633 nm missed the measured one by 4 percentage points in the median, but by 19 to 28 in copper, TiN and AuAl₂, and in an earlier test by 38 in VN."}, "notes": ["The spectrum is that of independent particles, without local fields or spin–orbit coupling. The free electrons' damping isn't calculated, but taken as 0.1 eV. The transitions between bands are smeared by 0.1 eV, and their lifetimes, which would smooth peaks and dips, are left out.", "A reflectance is a flat surface's at normal incidence, and the colour is that of its mirror reflection in daylight. They and ε are means over polarisations. The film is free-standing and has that mean ε, and the sunlight is AM1.5G. The sphere is far smaller than the wavelength, and a value for a range is a mean over photon energy. The dip is the lowest clear local minimum from 390 to 750 nm, and its place is only rough.", "The lowest plasmon is taken as the first energy at which ε₁ rises through zero with an ε₂ under 2, or under 5 if that zero is sharp. The strongest peak of energy loss can lie far higher."], "structure": {"cell": {"a": 2.982}, "sites": [["V", "2a", 0, 0, 0]], "relaxed_in": "r²SCAN", "starting_structure": "a measured one from the Crystallography Open Database"}, "values": {"unscreened_plasma_energy_of_free_electrons_eV": 8.19, "lowest_plasmon_eV": 6.89, "interband_onset_eV": null, "reflectance_percent": {"450 nm": 50, "550 nm": 53, "633 nm": 49, "650 nm": 49}, "permittivity_at_633_nm": {"ε1": 7.0, "ε2": 20}, "dip_in_reflectance": {"wavelength_nm": 740, "reflectance_percent": 45}, "interband_ε2": {"0.5 eV": 5.7, "0.75 eV": 7.2, "1 eV": 8.9, "1.25 eV": 8.8, "1.5 eV": 9.9, "2 eV": 20, "3 eV": 22, "5 eV": 7.1}, "colour_CIELAB": {"L*": 78, "a*": -4, "b*": 2, "C*": 4}, "sunlight_absorbed_by_an_opaque_piece_percent": 37, "daylight_through_a_10_nm_film_percent": 19, "absorption_of_a_small_sphere_in_water_um2_per_um3": {"400 to 700 nm": 10, "700 to 1350 nm": 6.9}, "mean_interband_ε2_from_800_to_2500_nm": 8.2}, "measured": ["Measured: plasma energy 4.9 eV (295 K, Drude fit).", "Measured: plasma energy 5.16 eV (Drude fit by eye to infrared optical constants).", "Measured: plasma energy 5.29 eV (from infrared Drude fit, optical)."], "ground_state": {"method": "r²SCAN", "program": "dft", "energy_above_hull_meV_per_atom": 0, "magnetic_order": "none"}, "notes_on_the_results": {"notes": ["The mean ε₁ first rises through zero at 1.60 eV, but with an ε₂ of 13 that is too damped to count as a plasmon. The lowest zero that is sharp, or has little loss, is the plasmon at 6.89 eV.", "Up to 8 eV, the mean ε₂ of the transitions between bands has local peaks of 24 at 2.3 eV, 35 at 3.6 eV and 8.7 at 7.2 eV. It is already over 1 at 0.3 eV, the lowest energy that is looked at, so no onset is given. A clear window, in which it stays under 1 just above the plasmon, is looked for only where the plasmon lies under 5 eV.", "Between 0.5 and 5 eV, a small sphere of it in water absorbs with its most prominent peak at 1.52 eV, where its cross-section for each volume is 14 μm² per μm³ and ε is −3.5 + 12i. By 5 eV that cross-section has risen further, to 28. The sphere's plasmon needs ε₁ near −3.5 and a small ε₂."]}, "run_times": {"this_property": ["r²SCAN single point with independent-particle optics (1 atom, 17×17×17 k-mesh, 11 empty bands): 10 s on 4 vCPUs (AMD EPYC)."]}}